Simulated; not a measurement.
{"film": "amorphous In–Ga oxide (In:Ga = 2:1)", "defect": "an oxygen vacancy", "method": "Plane-wave PAW DFT in VASP 6.6.1, with the potentials In_d, Ga_d_GW, Zn, O and H, at 450 eV, in a periodic amorphous cell of about 72 metal atoms, made self-consistent at the one k-point (¼, ¼, ¼). Each run begins with a rough one in PBEsol, which in a charged cell gives a BRMIX warning, as it starts from neutral atoms. Every run is a single point at a structure that r²SCAN relaxed in our DFT code, in a cell that a learned potential had quenched. A defect's structure is a minimum from a search about one site. It needn't be the lowest there, nor its charge the stable one. The cell has one defect for about 100 O, and a uniform background cancels any charge. Its O are matched to the perfect film's by the least movement, which also names any vacant site, and a distance from the defect is from the nearest of that site and its H. The O K edge is the absorption of X-rays by one O's 1s electron, in the dipole approximation, as the mean of three polarisations. The cell is made self-consistent, without spin, with a whole 1s electron or half of one taken from that O and from the cell, in the meta-GGA r²SCAN or LAK. With that density held, the empty levels are found at four special k-points. A line's energy is its level, plus the cost in total energy of the whole hole in the same functional, plus one constant for each method, which puts crystalline ZnO's highest peak at 537.6 eV, the median of seven published spectra, which span 1.1 eV. Lines are Gaussians, 1 eV wide at half height, and there are no vibrations or excitations of a second electron. Everything is for 528 to 548 eV. The edge is where the cross-section first reaches 0.25 Mb, the mean energy is weighted by it, and a peak is a maximum that stands out by 3% of the highest. An initial-state shift is the depth of r²SCAN's 1s level with no hole, less the mean in the perfect cell. For that, the levels of the half of the atoms that lie furthest from the defect are aligned with the perfect cell's. The O is the hydroxyl's, or at a vacancy the one within 4 Å whose level the vacancy changes most, up or down. It's compared with the O at the same site of the perfect film. A film's spectrum would be the mean over all its O. The initial-state shifts aren't corrected for the charged defect's periodic images or background. In, Ga and Zn count as bonded to O within 2.65, 2.35 and 2.5 Å, and to H within 2.45, 2.2 and 2.25, and H to O within 1.3.", "film's_making": "The film is modelled by 8 cubic, periodic and stoichiometric cells of 180 atoms, with no surface and no hydrogen of their own. A learned potential cooled each from a melt, at 10 K/ps from 1,900 to 700 K, at no pressure. r²SCAN relaxed the cells to zero pressure, though a cube keeps a shear stress of about 1 GPa, and aged them: it put a vacancy (neutral, and +2) or a proton at each O, or a hydride beside each metal atom, relaxed, undid that and relaxed again, and kept any form that was over 0.04 eV lower with no O–O or metal–metal bond. A wider search can still find lower ones. A sputtered or ALD film isn't made so, and its structure may differ.", "known_errors": "At three sites in r²SCAN with a whole hole, a 3×3×3 mesh in place of the four k-points changed the cross-section by 1% on average, and moved the edge and peaks by at most 0.1 eV, though a faint peak can come or go. No larger cell was tried, and no second code has repeated a spectrum.", "lab_check": "Six measured peaks of crystalline β-Ga₂O₃, In₂O₃ and Mg(OH)₂ were compared with our nearest ones. On the scale that we had fixed beforehand, from the highest peaks of ZnO and MgO, r²SCAN's with a whole hole were 1.0 eV off on average, or 30% of the peaks' spacing, which misses our bar of 15%. That matched different peaks of MgO, so after seeing the spectra we set the scale here on ZnO alone. On it the miss is 0.5 eV (15%) with a whole hole in either functional, which is no fresh test. Half a hole does as well on the oxides, but gives no separate first peak in the hydroxide. The heights weren't checked, and we found no measured spectrum of a film like these or of a defect.", "series": "O K edges: oxygen vacancies in amorphous In–Ga oxide (In:Ga = 2:1)", "cell": {"name": "cell 5, site 170", "atoms_with_no_defect": "In48 Ga24 O108", "side_Å": 13.2, "film's_density_g/cm³": 6.44}, "charge": "+2", "metals_about_the_vacant_site_in_the_perfect_film": "InGa2", "atoms_within_4_Å_of_the_defect_or_described_below,_by_their_numbers_in_this_cell,_xyz_in_Å": "the vacant site: 0.00 0.00 0.00; O 130: -0.54 -1.68 -0.45; Ga 68: 0.28 1.79 1.15; Ga 50: -0.14 -0.73 -2.02; O 88: -0.29 0.24 2.14; In 42: -1.81 -0.96 1.12; O 109: 1.64 1.70 -0.10; O 95: -1.02 2.50 0.04; O 119: -0.01 1.06 -2.55; O 151: -2.00 -0.65 -2.40; Ga 70: 1.37 2.12 -2.01; O 103: 3.02 -1.01 -0.60; O 153: -3.25 0.28 0.42; In 5: 0.25 -3.46 0.63; O 139: 1.34 -1.22 -3.08; O 75: -1.13 -2.71 2.08; O 93: 1.64 -2.54 2.03; Ga 69: 2.99 -1.85 1.03; In 9: 3.57 0.98 0.12; In 38: -3.03 2.07 -0.59; In 43: 0.36 -1.54 3.43; O 129: -0.15 2.78 2.68", "about_this_form": ["A wider search in r²SCAN has since found a lower form at this site and charge."], "O": "atom 130", "is": "the most changed O within 4 Å", "neighbours_(and_how_many_O_each_metal_has)": "Ga at 1.88 Å (4 O), In at 2.13 Å (5 O), In at 2.23 Å (5 O), In at 2.53 Å (6 O)", "from_the_defect_Å": 1.82, "in_the_perfect_film": "In at 2.10 Å (6 O), In at 2.12 Å (5 O), In at 2.21 Å (6 O), Ga at 2.29 Å (5 O)", "moved_from_there_Å": 0.74, "initial-state_shift_in_r²SCAN_eV": 0.5, "of_which_the_change_from_the_perfect_film_eV": 0.97, "absorption_in_the_perfect_film": {"cross-section_in_Mb_at_every_0.5_eV_from_528_eV": {"r²SCAN, whole hole": "0.00 0.00 0.00 0.00 0.01 0.04 0.11 0.24 0.42 0.65 0.96 1.16 1.08 0.78 0.50 0.44 0.55 0.65 0.61 0.50 0.50 0.59 0.68 0.73 0.71 0.60 0.51 0.46 0.39 0.35 0.35 0.34 0.34 0.35 0.36 0.39 0.44 0.47 0.52 0.56 0.52", "r²SCAN, half a hole": "0.00 0.00 0.00 0.01 0.04 0.09 0.17 0.27 0.40 0.62 0.95 1.24 1.25 0.88 0.59 0.60 0.73 0.77 0.65 0.56 0.60 0.71 0.83 0.90 0.83 0.72 0.65 0.55 0.46 0.45 0.44 0.42 0.39 0.38 0.41 0.46 0.49 0.51 0.59 0.62 0.56", "LAK, whole hole": "0.00 0.00 0.00 0.00 0.02 0.05 0.11 0.25 0.41 0.63 0.94 1.14 1.06 0.75 0.49 0.44 0.54 0.63 0.58 0.47 0.47 0.54 0.63 0.69 0.67 0.57 0.49 0.45 0.39 0.36 0.35 0.34 0.34 0.35 0.35 0.38 0.43 0.47 0.51 0.54 0.50"}, "peaks_in_eV_(and_Mb)": {"r²SCAN, whole hole": "533.6 (1.17), 536.6 (0.66), 539.6 (0.73), 547.5 (0.56)", "r²SCAN, half a hole": "533.7 (1.30), 536.3 (0.78), 539.5 (0.90), 547.4 (0.63)", "LAK, whole hole": "533.6 (1.15), 536.6 (0.63), 539.7 (0.69), 547.4 (0.54)"}, "edge_eV": {"r²SCAN, whole hole": 531.52, "r²SCAN, half a hole": 531.39, "LAK, whole hole": 531.5}, "mean_energy_eV": {"r²SCAN, whole hole": 538.72, "r²SCAN, half a hole": 538.78, "LAK, whole hole": 538.73}}, "absorption_with_the_defect": {"cross-section_in_Mb_at_every_0.5_eV_from_528_eV": {"r²SCAN, whole hole": "0.00 0.00 0.00 0.00 0.00 0.01 0.03 0.09 0.24 0.53 0.97 1.44 1.58 1.16 0.75 0.55 0.44 0.41 0.49 0.65 0.69 0.58 0.49 0.47 0.48 0.48 0.43 0.38 0.41 0.41 0.40 0.38 0.36 0.36 0.38 0.39 0.39 0.37 0.35 0.32 0.31", "r²SCAN, half a hole": "0.00 0.00 0.00 0.00 0.01 0.02 0.06 0.13 0.26 0.43 0.72 1.22 1.70 1.64 1.12 0.71 0.55 0.55 0.70 0.80 0.78 0.69 0.63 0.61 0.62 0.58 0.49 0.50 0.52 0.49 0.46 0.43 0.42 0.44 0.45 0.45 0.44 0.41 0.37 0.34 0.34", "LAK, whole hole": "0.00 0.00 0.00 0.00 0.00 0.01 0.04 0.10 0.27 0.59 1.01 1.41 1.50 1.09 0.73 0.55 0.43 0.38 0.45 0.63 0.67 0.56 0.46 0.43 0.45 0.46 0.42 0.36 0.38 0.42 0.40 0.38 0.36 0.37 0.38 0.39 0.38 0.35 0.33 0.32 0.31"}, "peaks_in_eV_(and_Mb)": {"r²SCAN, whole hole": "533.8 (1.60), 537.8 (0.70)", "r²SCAN, half a hole": "534.2 (1.76), 537.6 (0.80)", "LAK, whole hole": "533.8 (1.53), 537.8 (0.68), 542.5 (0.42)"}, "edge_eV": {"r²SCAN, whole hole": 532.02, "r²SCAN, half a hole": 531.96, "LAK, whole hole": 531.95}, "mean_energy_eV": {"r²SCAN, whole hole": 538.29, "r²SCAN, half a hole": 538.42, "LAK, whole hole": 538.26}}, "change_from_the_perfect_film_eV": {"edge": {"r²SCAN, whole hole": 0.5, "r²SCAN, half a hole": 0.57, "LAK, whole hole": 0.45}, "mean energy": {"r²SCAN, whole hole": -0.43, "r²SCAN, half a hole": -0.36, "LAK, whole hole": -0.47}}, "run_times": ["r²SCAN ground state, with core levels and field gradients, in VASP, 2 runs (179 to 180 atoms): 672 to 916 s each on 16 vCPUs (AMD EPYC).", "r²SCAN single point with a core hole, and its absorption at that density, in VASP, 2 runs (179 to 180 atoms): 1,721 to 3,758 s each on 16 vCPUs (AMD EPYC).", "r²SCAN single point with half a core hole, and its absorption at that density, in VASP, 2 runs (179 to 180 atoms): 3,515 to 4,830 s each on 16 vCPUs (AMD EPYC).", "LAK single point with a core hole, and its absorption at that density, in VASP, 2 runs (179 to 180 atoms): 1,774 to 1,966 s each on 16 vCPUs (AMD EPYC).", "LAK ground state, with core levels and field gradients, in VASP, 2 runs (179 to 180 atoms): 837 to 1,125 s each on 16 vCPUs (AMD EPYC)."]}